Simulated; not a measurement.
{"formula": "ZnS", "space_group": "P6_3mc", "property": "the elastic constants, and the bulk, shear and Young's moduli", "method": {"name": "small strains, starting from the crystal as relaxed in optB88-vdW", "program": "VASP 6.6.1", "run_in": "optB88-vdW", "as_run": ["VASP strained the relaxed crystal, in optB88-vdW."], "in_general": "The cell is strained slightly along each independent direction, its atoms are relaxed, and the elastic constants are read from the stresses, in the ground state's own method and magnetic order. The moduli are Hill's means for a dense polycrystal at 0 K. They say how a perfect crystal gives at first, and nothing of when it yields or breaks. Our DFT code, VASP or ABINIT gives the forces and stresses, and our own scripts fit the constants to them. Outside our DFT code they also relax the atoms, and they correct VASP's stress for its cutoff."}, "notes": ["VASP strained the relaxed crystal, in optB88-vdW."], "values": {"bulk_modulus_in_GPa": 71, "shear_modulus_in_GPa": 32, "Young's_modulus_in_GPa": 84}, "structure": {"cell": {"a": 3.835, "c": 6.3}, "sites": [["Zn", "2b", "1/3", "2/3", 0], ["S", "2b", "1/3", "2/3", 0.3738]], "relaxed_in": "optB88-vdW", "starting_structure": "a measured one from the Crystallography Open Database"}, "notes_on_the_results": {"notes": ["Elastic constants in GPa (atoms relaxed under strains of about 1%, x along a and y in the plane of a and b): C₁₁ = 117, C₁₂ = 54.4, C₁₃ = 39.9, C₃₃ = 139, C₄₄ = 26.7.", "A polycrystal, by Hill's mean: bulk modulus 71.1 GPa, shear modulus 32.0 GPa, Young's modulus 83.5 GPa, Poisson's ratio 0.30."]}, "run_times": {"this_calculation": ["The learned potential PET-OMat, finite-difference Hessian to precondition DFT's relaxation, 4 runs (4 atoms): 9 to 10 s each on 4 vCPUs (AMD EPYC), summing to 38 s.", "VASP, optB88-vdW relaxation in a fixed cell for the elastic constants, 4 runs (4 atoms, 320 k-points): from 23 s (2 steps) to 99 s (3 steps) on 16 vCPUs (AMD EPYC), summing to 3.7 min.", "Together these used 62 vCPU-minutes."]}}